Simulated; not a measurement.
{"formula": "La3Ag", "space_group": "P4/mmm", "property": "surface energy and work function", "of": {"face": "(0 0 1)", "terminations": ["La, with Ag at 1.88 Å beneath it as cut", "La, with La at 2.54 Å and Ag at 4.42 Å beneath it as cut"]}, "method": {"name": "r²SCAN on a slab", "program": "dft", "known_error": "In our r²SCAN tests on four faces of Fe and Ni, work functions were 0.25 to 1.0 eV too low, and Fe's mean surface energy matched measurement; other magnets' are untested."}, "notes": ["The slab was started in the crystal's magnetic order, and no other was tried at the face.", "The surface stress is rough: in our test on one face of a metal, it went from 0.8 to 1.9 N/m with the mesh and the thickness.", "The cut breaks 27.4 La–La (3.71 Å) bonds per nm², for the two new faces together.", "The slab's two sides differ, so its energy and stress are their means, and any pair of numbers is in the order of the terminations.", "The slab is bare and stoichiometric. A learned potential (PET-OMat) chose its cut and starting positions, from which r²SCAN relaxed it, with its middle held. A reconstruction may have been missed, and no other thickness was tried."], "caution": "Some of these results are doubtful; see the notes after them.", "values": {"mean_surface_energy_J_per_m2": 0.67, "work_function_eV": [3.06, 2.75], "mean_tensile_surface_stress_averaged_over_directions_N_per_m": 0.5, "outer_atoms_move_out_from_slab_middle_A": [{"La": -0.01}, {"La": -0.02}]}, "structure": {"cell": {"a": 3.822, "c": 8.832}, "sites": [["La", "1a", 0, 0, 0], ["La", "2h", 0.5, 0.5, 0.2871], ["Ag", "1b", 0, 0, 0.5]], "relaxed_in": "r²SCAN", "starting_structure": "a calculated one from the Alexandria database", "slab": {"atoms": 8, "thickness_A": 17.7, "surface_cell": {"a": 3.82, "b": 3.82, "gamma": 90.0}}}, "ground_state": {"method": "r²SCAN", "program": "dft", "energy_above_hull_meV_per_atom": 20, "magnetic_order": "ferromagnetic", "kind_of_order_is_decided_in_this_method": false}, "notes_on_the_results": {"notes": ["Those differ slightly, which adds to the error of any difference between the runs, and can by itself fail a check.", "The final run lies 0.07 J/m² below the end of the relaxation, so it may be in another state of its spins or orbitals, in which the atoms weren't relaxed.", "The final run leaves forces of up to 0.09 eV/Å, so the moves are rough.", "The remaining notes are on the crystal's structure and ground state.", "The magnetic order is undecided, since the lowest states are too close to rank with confidence. DFT often gives a metal weak moments that the real one lacks, so this one's may not be real."]}, "run_times": {"this_property": ["The learned potential PET-OMat, first guess at the structure, which DFT may not use (4 atoms): 6 s on 4 vCPUs (Intel Xeon).", "The learned potential PET-OMat, screening and relaxations of candidate slabs, 3 runs (at most 96 atoms): from 22 s (1 face) to 2.2 min (14 faces) on 16 vCPUs (Intel Xeon), summing to 3.1 min.", "r²SCAN relaxation in a fixed cell, 3 runs (spin-polarised, cell with vacuum): from 3.0 min (24 atoms, 30 k-points, 6 steps) to 4.6 min (12 atoms, 50 k-points, 5 steps) on 16 vCPUs, summing to 11 min.", "r²SCAN single point, 5 runs (spin-polarised): from 53 s (8 atoms, 1,020 k-points) to 3.2 min (24 atoms, 60 k-points, cell with vacuum) on 16 vCPUs, summing to 9.3 min.", "r²SCAN single point, 3 runs (4 atoms, spin-polarised): from 74 s (1,800 k-points) to 3.8 min (1,725 k-points) on 4 vCPUs (Intel Xeon), summing to 7.3 min.", "r²SCAN relaxation in a fixed cell (8 atoms, 100 k-points, spin-polarised, cell with vacuum, 3 steps): 2.0 min on 16 vCPUs (AMD EPYC).", "Together these used 7.4 vCPU-hours.", "These runs were for 4 cuts of its faces together."]}}